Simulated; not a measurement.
{"property": "core-level binding energies and their shifts (XPS)", "surface": "fluorinated monoclinic HfO₂(001), with 7.6 bridging F per nm²", "species": "GeH4 (germane), adsorbed whole. 1 of its H is bonded to 1 Hf of the surface.", "structure_from": "r²SCAN+rVV10 in our DFT code relaxed it, after a search with a learned potential. It's the lowest structure found in which the adsorbate stays whole, and its reactions, which may lead lower, weren't searched for. In that functional it lies at -0.45 eV from the clean slab and the free adsorbate.", "series": ["Core levels after adsorption of the hydrides of Ge, As, Se and Br on fluorinated monoclinic HfO₂(001), with 7.6 bridging F per nm², changing the element", "Core levels after adsorption of the compounds MH4 on fluorinated monoclinic HfO₂(001), with 7.6 bridging F per nm², changing the central atom M", "Core levels after adsorption of GeH4 on monoclinic HfO₂(001), changing how the surface is ended"], "slab": "The slab was cut from the bulk crystal, with 4 trilayers, of which the lowest is held. Water was split on it, at places that were sought with the learned potential PET-MAD and ranked in r²SCAN+rVV10, and each OH was then replaced by F. Its back has the same ending, which is held too. Here its cell has 16 F, 56 O, 32 Hf, Ge and 4 H in all, on 1.06 nm², which makes 0.95 of the added species per nm². A form in which half of the F have changed places with O is lower by about 0.01 eV for each F. The clean face is metastable, as a rearranged form of a slab of 104 atoms lies about 0.2 eV lower in r²SCAN+rVV10.", "definition": "A binding energy is the energy that takes one electron out of that atom's core shell, with the other electrons relaxed and the nuclei held, as in the main line of an X-ray photoelectron spectrum (XPS). It counts from the clean face's vacuum level, with the substrate's own lines held where they are on the clean face, as spectra are aligned in practice. A measured spectrum counts from the sample's Fermi level, and so lies several eV lower, so it's the distances between the lines here, the substrate's included, that compare with one. A shift is this line less the other, so that a positive one is a higher binding energy. Its initial-state part is the change in the depth of the shell's Kohn–Sham level without a hole, and its final-state part is the rest, which is negative where the hole is better screened. Satellites, multiplets and vibrations are left out.", "method": "Plane-wave PAW DFT in VASP 6.6.1, in r²SCAN, HSE06 and PBEsol, all on that one structure, with a cutoff of 450 eV, real-space projectors, Gaussian smearing of 0.05 eV, the Γ point, and the Coulomb kernel cut off across the vacuum. The PAW files are F, O, Hf_sv_GW, Ge_d and H. Each energy is the difference of two self-consistent total energies, with and without the hole (ΔSCF). The hole is spherical and has no spin, and the rest of the core is frozen. The runs have no spin. The electron leaves the slab. Our own classical correction turns the thin slab, with a hole in every cell, into a thick solid with one hole. It treats the hole as a charge in a layered dielectric (after Komsa and Pasquarello, Phys. Rev. Lett. 110, 095505, 2013), whose permittivity is the slab's own answer to a field in r²SCAN. With a hole the bands' fillings are held, with few or no empty bands, so VASP's warnings of too few bands and of their order are expected. The energy is minimised until a step gains under 3 meV, or for at most 16 steps (twice, if those still gain over 30), in PBEsol from the ground state's orbitals, and then in each other functional from the last one's. That aims at the state which grows out of the ground state, though where the hole pulls an empty level down, electrons can drift into it. Ge's 3d shell is in the valence, so a hole in its 3p shell stands in for one in 3d. Charges are Bader's, from critic2, and count the hole's own. They're only a rough guide to a shift, since a hole makes its atom's basin swell, and the border between two atoms of one element moves easily. So a species' gain of Bader electrons overstates what the hole draws from the slab, most of all where its atom is bonded to the surface. A bond here is a distance within about 0.4 Å of the sum of two covalent radii.", "scale": "The calculation gives only differences, so each functional is made to match one measured line of each element, which no shift depends on: Ge 3d5/2 at 36.85 eV in GeH4 gas (our estimate from the unresolved doublet's 36.9 eV in Perry and Jolly, 1973, on a later calibration); Hf 4f7/2 at 14.2 eV from the Fermi level in hafnium (as given by the X-Ray Data Booklet), with HSE06 made to match r²SCAN on HfCl4 gas instead; O 1s at 539.9 eV in H2O gas (as given by Ozaki et al., 2016). ", "known_errors": "Our lab check was on OH, water and small molecules on oxides, half of them on TiO₂. r²SCAN missed 14 measured shifts between two lines of one element in one sample by 0.30 eV on average, or 11% of their mean size (HSE06 by 0.31 eV and PBEsol by 0.29 eV), and by 1.1 at most, and had the right sign in 14 of the 14 of 0.2 eV or more. It missed 4 distances between lines of unlike elements by 0.34 eV on average, or 0.16% (HSE06 by 0.26 eV and PBEsol by 0.53 eV), and by 0.5 at most. That met our own marks. It had no case like this one, with such a species on this sort of substrate, so these values' errors may be larger. A transition metal's own line in a compound is less sure: r²SCAN missed 6 measured shifts of Ti, Cr, Fe and Co between gases by 0.45 eV on average, or 18% (HSE06 by 0.30 eV). The scale of Hf is set in a metallic crystal, and carries over to other materials less well. On such scales r²SCAN's binding energies of gases were off from measurements by -0.1 to +0.1 eV for Sn, -1.2 to -0.3 eV for Ti, -1.1 to -0.3 eV for Cr, +0.3 to +0.4 eV for Fe and +0.2 to +0.9 eV for Co (at most 0.3%), and no other element was tested. A distance between such a line and another element's has that error too, and shifts between like compounds should be surer. On the molecules by which we chose the PAW files, r²SCAN's shifts differed on average from those of all-electron PySCF, whose whole core relaxes, by 0.04 eV for Ge (1%; 5 molecules; 0.10 eV in the final-state part alone), 0.04 eV for Hf (2%; 3 molecules; 0.25 eV in the final-state part alone) and 0.03 eV for O (2%; 8 molecules; 0.05 eV in the final-state part alone). In tests on a few insulators and semiconductors, a line moved by 0.03 eV on average and 0.16 at most with the holes twice as far apart, at the same coverage (21 holes, in PBEsol); by 0.03 eV on average and 0.10 at most with a thicker slab (9 holes, in PBEsol); by 0.01 eV on average and 0.08 at most with a finer k-mesh (15 holes, in PBEsol); by 0.03 eV on average and 0.13 at most with a cutoff of 600 eV and exact projectors (9 holes, in r²SCAN). Between our thin slabs of one compound, the distance of the substrate's own lines from each other varies by up to about 0.4 eV (0.7 in SrTiO₃). No shift of a surface species from a free molecule was checked against measurements, and such a one also has the error of the face's vacuum level. The lines are for this coverage, and include the field of the species in the other cells. In three PBEsol tests outside metals, a quarter of the coverage moved a line by 0.14 to 0.37 eV, or 14 to 27% of the species' change to the vacuum level. A line also depends on its structure: bonds 0.02 Å shorter moved one molecule's Hf 4f by 0.22 eV.", "substrate": {"about": "Its own lines are of a hole on one atom near the clean slab's middle, which is only 5 Å under its outermost atoms, moved by their initial-state shifts to the mean of that element's atoms there.", "binding_energy_eV": {"Hf 4f7/2": {"r²SCAN": 22.56, "HSE06": 22.59, "PBEsol": 22.15}, "O 1s": {"r²SCAN": 536.44, "HSE06": 536.48, "PBEsol": 536.52}}, "standard_deviation_of_those_atoms'_levels_in_r²SCAN_eV": {"Hf": 0.04, "O": 0.17}, "electronic_permittivity_in_the_slab's_middle_in_r²SCAN": 4.3, "change_of_the_vacuum_level_from_the_clean_face's_in_r²SCAN_eV": -0.46}, "lines": [{"line": "Ge 3d5/2", "atom": "Ge1", "which_is": "Ge in GeH4, bonded to 4 H", "atoms_like_it_with_itself": 1, "bond_lengths_ang": {"H": [1.51, 1.51, 1.52, 1.54]}, "height_over_the_clean_face's_outermost_heavy_atom_ang": 2.1, "binding_energy_eV": {"r²SCAN": 36.6, "HSE06": 36.65, "PBEsol": 36.51}, "shifts": [{"from": "free GeH4's Ge bonded to 4 H", "eV": {"r²SCAN": -0.25, "HSE06": -0.2, "PBEsol": -0.34}, "initial-state_part_in_r²SCAN_eV": 1.03, "final-state_part_in_r²SCAN_eV": -1.28}], "in_r²SCAN": {"bader_charge_without_and_with_the_hole_e": [1.31, 1.36], "species'_gain_of_bader_electrons_with_the_hole": 0.11, "correction_for_the_hole's_images_already_included_eV": 3.49}}, {"line": "Hf 4f7/2", "atom": "Hf2", "which_is": "surface Hf bonded to 4 O, 2 F and H", "atoms_like_it_with_itself": 1, "bond_lengths_ang": {"O": [1.93, 2.03, 2.11, 2.19], "F": [2.09, 2.14], "H": [2.29]}, "height_over_the_clean_face's_outermost_heavy_atom_ang": -1.1, "binding_energy_eV": {"r²SCAN": 22.69, "HSE06": 22.71, "PBEsol": 22.27}, "shifts": [{"from": "the substrate's own line", "eV": {"r²SCAN": 0.12, "HSE06": 0.12, "PBEsol": 0.12}, "initial-state_part_in_r²SCAN_eV": -0.14, "final-state_part_in_r²SCAN_eV": 0.26}], "in_r²SCAN": {"bader_charge_without_and_with_the_hole_e": [2.63, 2.79], "correction_for_the_hole's_images_already_included_eV": 2.94}}], "agreement_of_the_functionals": {"shifts_whose_sign_they_agree_on": 2, "shifts_whose_sign_they_disagree_on": 0, "their_mean_span": "0.07 eV, or 38% of the shifts' mean size"}, "clean_face's_top_atoms'_binding_energies_in_r²SCAN_eV": ["Hf bonded to 4 O and 2 F, 1.1 Å deep: 22.73", "Hf bonded to 5 O and 2 F, 1.4 Å deep: 22.87"], "structure": {"about": "In Å, with z along the outward normal. The atoms with lines are numbered, and the rest of the species and the slab's nearest atoms follow.", "cell_ang": [[10.179, 0.0, 0.0], [0.0, 10.368, 0.0], [0.0, 0.0, 24.0]], "atoms": ["Ge1 0.00 0.00 0.00", "Hf2 -1.10 -1.27 -3.15", "H -1.34 0.02 0.71", "H -0.08 -1.06 -1.11", "H 1.13 -0.46 0.90", "H 0.32 1.33 -0.65", "O -2.39 -0.12 -2.28", "O 0.24 0.12 -3.80", "F -2.09 -2.74 -2.05", "O -1.64 -2.78 -4.52", "F 0.57 -2.56 -2.77", "O -2.10 -0.26 -4.82", "F 0.58 2.71 -2.73", "F -2.05 2.44 -2.08", "O 2.75 -0.13 -2.28", "Hf 1.94 1.23 -3.45", "Hf -3.16 1.23 -3.46", "F 3.02 2.44 -2.07", "Hf -0.52 0.85 -5.73", "Hf -3.14 -3.95 -3.45", "Hf -2.75 -1.78 -6.17"]}, "run_times": ["the ground state of a slab in VASP, in PBEsol and then r²SCAN and then HSE06, with its answer to a field (109 atoms): 2,954 s on 16 vCPUs (AMD EPYC).", "a core hole of a slab in VASP, in PBEsol and then r²SCAN and then HSE06, 2 runs (109 atoms): 1,413 to 1,536 s each on 16 vCPUs (AMD EPYC)."]}